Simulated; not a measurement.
{"material": "amorphous Si₀.₉Al₀.₁N₁.₃ on Ga₂AsSb", "family": "amorphous insulators on silicon, germanium and other cubic channels", "design": {"channel": "Ga2AsSb", "host": "Si", "guest": "Al", "share": 0.1, "nitrogen": 1}, "what": "one cell of amorphous Si₀.₉Al₀.₁N₁.₃", "formula": "Al6N74Si51", "method": "Quenched from the melt with the learned potential PET-MAD, which also gave the vibrations, and relaxed with its cell in r²SCAN (our DFT code). The gap with vibrations is from one snapshot, so its difference from the gap at rest is noisy. A gap is at Γ. It passes over one filled level for every 20 anions, and up to as many empty ones that are spread over fewer than ten atoms. The optical permittivity is from r²SCAN in VASP.", "check_against_measurements": {"summary": "This method failed its check, against internal photoemission from one group on 12 channels and photoemission from seven groups on silicon. Between channels, a change in the insulator's conduction edge over the channel's valence edge was 0.68 eV off (root mean square), where 0.5 was allowed and predicting no change gives 0.70. A change of insulator was 0.69 eV off for electrons, against 0.64, and 0.87 for holes, against 0.92. Without silica, both were about twice as far off as predicting no change. Against internal photoemission, the conduction edges of insulators other than silica lay 0.5 eV too low on silicon, on average, and 0.5 eV too high on germanium. Barriers for holes were 0.7 eV too high on average, and Al₂O₃'s and HfO₂'s on silicon 0.9 to 2.3 eV too high. Nine of the alloy channels weren't compared, SiGe among them. The channel's gap, which the barrier for electrons subtracts, is unchecked, as are the density, the permittivity and the bonds.", "properties": {}}, "caveats": ["By our own rule, a cell is partly crystallised if its cations' strongest Bragg peak is over half a perfect crystal's. Glassy ones have 0.15 to 0.4 of it, and some lie between.", "The hybrid's gaps of these glasses can miss those of real films by about 2 eV either way. Silica's is 9.9 eV against a measured 8.9 (Afanas'ev and Stesmans, 2000)."], "quench_ps": 13.8, "partly_crystallised": false, "density_g_cm3": 2.813, "optical_permittivity_zz": 3.87, "gap_ev": {"r2scan": 3.279, "hse06": 4.177, "dielectric_dependent_pbe0": 5.003, "dielectric_dependent_pbe0_with_vibrations": 4.788}, "cations": {"Al": {"anions_around": 3.833, "median_bond_angstrom": 1.888}, "Si": {"anions_around": 4.02, "median_bond_angstrom": 1.738}}, "largest_force_left_ev_angstrom": 0.037, "structure_from_learned_potential": {"lattice_angstrom": [[11.594, 0.0, 0.0], [0.0, 11.594, 0.0], [0.0, 0.0, 11.594]], "sites_fractional": [["N", 0.1272, 0.4429, 0.4911], ["Si", 0.7807, 0.8865, 0.9633], ["N", 0.1164, 0.2565, 0.6921], ["N", 0.9124, 0.961, 0.9262], ["Si", 0.5034, 0.6313, 0.2799], ["N", 0.8119, 0.0005, 0.309], ["Si", 0.8544, 0.3835, 0.5895], ["N", 0.4352, 0.7503, 0.3593], ["Si", 0.2082, 0.4195, 0.3691], ["N", 0.6722, 0.5028, 0.7061], ["N", 0.8628, 0.8887, 0.6998], ["Si", 0.6765, 0.4714, 0.1395], ["N", 0.4012, 0.6232, 0.1663], ["N", 0.7936, 0.2468, 0.3658], ["Si", 0.434, 0.6682, 0.4925], ["Si", 0.085, 0.5335, 0.1679], ["N", 0.6623, 0.143, 0.1982], ["N", 0.3271, 0.3931, 0.102], ["N", 0.0666, 0.3953, 0.1278], ["Si", 0.6067, 0.0089, 0.143], ["N", 0.4923, 0.4922, 0.9652], ["Si", 0.1511, 0.1167, 0.9853], ["N", 0.8848, 0.8361, 0.4758], ["Si", 0.9803, 0.9167, 0.782], ["N", 0.1717, 0.2867, 0.3099], ["N", 0.2046, 0.54, 0.2741], ["Si", 0.4087, 0.0499, 0.2969], ["Si", 0.7534, 0.7867, 0.4214], ["Si", 0.0147, 0.9086, 0.032], ["N", 0.0262, 0.5774, 0.8767], ["N", 0.2624, 0.6556, 0.8382], ["Si", 0.1782, 0.5576, 0.9106], ["N", 0.0841, 0.0045, 0.7214], ["Si", 0.825, 0.2048, 0.5032], ["Si", 0.6255, 0.3611, 0.6675], ["Si", 0.2274, 0.3401, 0.7642], ["N", 0.3493, 0.2573, 0.7451], ["N", 0.7405, 0.1535, 0.9345], ["Si", 0.9079, 0.9757, 0.4225], ["Si", 0.8024, 0.1461, 0.2589], ["N", 0.9618, 0.4298, 0.6769], ["Si", 0.4637, 0.3665, 0.0441], ["Si", 0.2948, 0.5284, 0.1497], ["Si", 0.5048, 0.8861, 0.3727], ["N", 0.4378, 0.9975, 0.4393], ["Si", 0.1924, 0.3601, 0.0384], ["N", 0.1121, 0.6138, 0.66], ["N", 0.1722, 0.2212, 0.0806], ["N", 0.2915, 0.0928, 0.9146], ["Al", 0.2555, 0.6942, 0.3535], ["N", 0.3256, 0.2025, 0.5032], ["N", 0.1038, 0.0124, 0.0809], ["N", 0.9507, 0.8975, 0.1682], ["N", 0.5727, 0.3658, 0.1456], ["Si", 0.1598, 0.721, 0.7526], ["N", 0.2408, 0.8172, 0.6871], ["Al", 0.7144, 0.6603, 0.0074], ["Si", 0.5715, 0.9622, 0.7818], ["Si", 0.8612, 0.7734, 0.6121], ["Si", 0.3617, 0.1186, 0.7795], ["Si", 0.7506, 0.5785, 0.6104], ["Al", 0.8449, 0.6079, 0.2552], ["Al", 0.0613, 0.7706, 0.1951], ["N", 0.7771, 0.4665, 0.2505], ["N", 0.502, 0.3675, 0.5789], ["Si", 0.432, 0.0956, 0.9715], ["Si", 0.2076, 0.5371, 0.5783], ["N", 0.989, 0.6292, 0.2125], ["N", 0.0349, 0.786, 0.8072], ["N", 0.1846, 0.5702, 0.0598], ["N", 0.9504, 0.1672, 0.1969], ["Si", 0.1765, 0.9554, 0.3664], ["Si", 0.0337, 0.1442, 0.7477], ["N", 0.5984, 0.3452, 0.3653], ["N", 0.5144, 0.9546, 0.245], ["N", 0.331, 0.0308, 0.6712], ["Si", 0.9915, 0.5628, 0.7268], ["Si", 0.0574, 0.3467, 0.5869], ["Al", 0.3769, 0.763, 0.7456], ["Si", 0.3337, 0.056, 0.525], ["N", 0.2761, 0.429, 0.6542], ["N", 0.7814, 0.7524, 0.2824], ["N", 0.7413, 0.2855, 0.6024], ["N", 0.4626, 0.8685, 0.8226], ["Si", 0.7395, 0.3914, 0.3722], ["N", 0.725, 0.9206, 0.1027], ["N", 0.0672, 0.7745, 0.0291], ["Si", 0.811, 0.8848, 0.2153], ["N", 0.8426, 0.0616, 0.5256], ["Si", 0.5035, 0.6093, 0.0563], ["N", 0.6091, 0.6043, 0.1732], ["N", 0.4352, 0.1928, 0.271], ["Si", 0.0152, 0.0332, 0.2071], ["N", 0.4828, 0.7467, 0.6095], ["N", 0.6649, 0.9094, 0.8831], ["N", 0.836, 0.7464, 0.9631], ["Si", 0.0775, 0.2618, 0.193], ["N", 0.7252, 0.5051, 0.0022], ["Si", 0.873, 0.1197, 0.8947], ["N", 0.9459, 0.2835, 0.5222], ["N", 0.0366, 0.0074, 0.3536], ["Si", 0.5676, 0.256, 0.2467], ["N", 0.6296, 0.8597, 0.4396], ["N", 0.0297, 0.1549, 0.8972], ["Si", 0.4899, 0.4149, 0.4354], ["Si", 0.3668, 0.3119, 0.6059], ["N", 0.5144, 0.5625, 0.4152], ["N", 0.1967, 0.4051, 0.894], ["N", 0.61, 0.322, 0.8074], ["N", 0.2924, 0.6278, 0.4973], ["N", 0.7887, 0.4827, 0.4932], ["N", 0.877, 0.6407, 0.6717], ["N", 0.88, 0.1114, 0.7451], ["N", 0.5649, 0.723, 0.9895], ["Si", 0.982, 0.7108, 0.9274], ["Si", 0.5376, 0.8584, 0.9486], ["N", 0.5113, 0.0953, 0.824], ["Si", 0.7988, 0.0142, 0.6579], ["Si", 0.6108, 0.2046, 0.8908], ["N", 0.5058, 0.9855, 0.0321], ["Al", 0.6313, 0.4655, 0.8732], ["N", 0.2633, 0.0571, 0.2976], ["N", 0.2099, 0.9729, 0.5074], ["N", 0.7217, 0.7213, 0.5615], ["Si", 0.3098, 0.2336, 0.3529], ["N", 0.1696, 0.8147, 0.3056], ["N", 0.4904, 0.2287, 0.9909], ["Si", 0.2061, 0.9499, 0.652], ["N", 0.3523, 0.3846, 0.3873], ["Si", 0.6059, 0.8269, 0.5828], ["N", 0.6462, 0.9571, 0.6544]]}, "structure_after_r2scan": {"lattice_angstrom": [[11.342, -0.102, 0.239], [-0.102, 11.699, -0.162], [0.239, -0.162, 11.712]], "sites_fractional": [["N", 0.1261, 0.4402, 0.4941], ["Si", 0.7808, 0.8849, 0.9652], ["N", 0.1121, 0.2585, 0.695], ["N", 0.9142, 0.96, 0.9269], ["Si", 0.5075, 0.6329, 0.2796], ["N", 0.8073, 0.0014, 0.3115], ["Si", 0.8508, 0.3831, 0.5891], ["N", 0.4369, 0.7509, 0.3615], ["Si", 0.2069, 0.4182, 0.3688], ["N", 0.6728, 0.5021, 0.7049], ["N", 0.8695, 0.8884, 0.6947], ["Si", 0.6825, 0.4686, 0.1351], ["N", 0.4041, 0.6194, 0.1721], ["N", 0.7972, 0.2456, 0.3678], ["Si", 0.4337, 0.6691, 0.4906], ["Si", 0.0804, 0.5331, 0.1723], ["N", 0.6655, 0.1446, 0.197], ["N", 0.3242, 0.3952, 0.1014], ["N", 0.0614, 0.3948, 0.1334], ["Si", 0.6065, 0.012, 0.1405], ["N", 0.4958, 0.4904, 0.9672], ["Si", 0.151, 0.1189, 0.9823], ["N", 0.8856, 0.8381, 0.4721], ["Si", 0.9813, 0.9142, 0.784], ["N", 0.1695, 0.2862, 0.3079], ["N", 0.1992, 0.5387, 0.2771], ["Si", 0.4122, 0.0493, 0.2973], ["Si", 0.7529, 0.7881, 0.4208], ["Si", 0.0179, 0.9082, 0.0308], ["N", 0.0223, 0.5783, 0.8773], ["N", 0.2616, 0.6569, 0.8363], ["Si", 0.1763, 0.5596, 0.9123], ["N", 0.0894, 0.0036, 0.7273], ["Si", 0.8231, 0.2037, 0.5035], ["Si", 0.6203, 0.362, 0.6666], ["Si", 0.2253, 0.3418, 0.7647], ["N", 0.3484, 0.2579, 0.7404], ["N", 0.739, 0.159, 0.9384], ["Si", 0.905, 0.977, 0.4207], ["Si", 0.8034, 0.1441, 0.2611], ["N", 0.9558, 0.4312, 0.6781], ["Si", 0.4643, 0.3662, 0.045], ["Si", 0.2926, 0.5284, 0.1515], ["Si", 0.5074, 0.8888, 0.3733], ["N", 0.4402, 0.0034, 0.4367], ["Si", 0.1892, 0.3627, 0.0376], ["N", 0.1118, 0.6134, 0.6617], ["N", 0.1703, 0.2248, 0.0764], ["N", 0.2918, 0.0934, 0.91], ["Al", 0.2518, 0.6933, 0.3557], ["N", 0.3205, 0.2034, 0.5009], ["N", 0.1076, 0.014, 0.0765], ["N", 0.9519, 0.8981, 0.1679], ["N", 0.5732, 0.3662, 0.1442], ["Si", 0.1593, 0.7203, 0.753], ["N", 0.2441, 0.8172, 0.6895], ["Al", 0.7136, 0.6594, 0.0192], ["Si", 0.5741, 0.9595, 0.7872], ["Si", 0.8631, 0.7732, 0.6067], ["Si", 0.3647, 0.1215, 0.7763], ["Si", 0.7511, 0.578, 0.606], ["Al", 0.8373, 0.6116, 0.2523], ["Al", 0.064, 0.7717, 0.1909], ["N", 0.7786, 0.4656, 0.2481], ["N", 0.5006, 0.3721, 0.5751], ["Si", 0.4321, 0.0957, 0.9685], ["Si", 0.2069, 0.5348, 0.5785], ["N", 0.9861, 0.6337, 0.2122], ["N", 0.0328, 0.7853, 0.8096], ["N", 0.1841, 0.5703, 0.0624], ["N", 0.9528, 0.1625, 0.1986], ["Si", 0.1759, 0.9525, 0.3681], ["Si", 0.0362, 0.142, 0.7498], ["N", 0.6004, 0.3437, 0.3616], ["N", 0.5179, 0.9518, 0.2447], ["N", 0.3356, 0.033, 0.6669], ["Si", 0.9859, 0.5643, 0.7282], ["Si", 0.0563, 0.345, 0.5916], ["Al", 0.377, 0.7614, 0.7494], ["Si", 0.3317, 0.0597, 0.5235], ["N", 0.2729, 0.4289, 0.6543], ["N", 0.7754, 0.756, 0.2808], ["N", 0.7355, 0.2843, 0.6011], ["N", 0.4622, 0.8659, 0.8287], ["Si", 0.7446, 0.3891, 0.3696], ["N", 0.7256, 0.9229, 0.1031], ["N", 0.0714, 0.7753, 0.0264], ["Si", 0.8068, 0.887, 0.2155], ["N", 0.8416, 0.0623, 0.5269], ["Si", 0.5036, 0.6082, 0.056], ["N", 0.618, 0.6065, 0.1675], ["N", 0.4354, 0.1906, 0.2674], ["Si", 0.0203, 0.0318, 0.2071], ["N", 0.4809, 0.7426, 0.6112], ["N", 0.6669, 0.9089, 0.8859], ["N", 0.8343, 0.7475, 0.9684], ["Si", 0.076, 0.2625, 0.1932], ["N", 0.7327, 0.5053, 0.9986], ["Si", 0.8732, 0.1192, 0.8968], ["N", 0.9462, 0.2817, 0.5247], ["N", 0.0373, 0.0071, 0.3516], ["Si", 0.5692, 0.2577, 0.2427], ["N", 0.6278, 0.8605, 0.4447], ["N", 0.0293, 0.156, 0.8984], ["Si", 0.4909, 0.4162, 0.4324], ["Si", 0.3633, 0.3122, 0.6018], ["N", 0.5167, 0.5636, 0.4104], ["N", 0.1954, 0.4079, 0.8958], ["N", 0.6112, 0.3226, 0.8059], ["N", 0.2898, 0.6263, 0.494], ["N", 0.7903, 0.4792, 0.4916], ["N", 0.8762, 0.6431, 0.6675], ["N", 0.8806, 0.1073, 0.7481], ["N", 0.5631, 0.7249, 0.9943], ["Si", 0.9811, 0.7115, 0.9296], ["Si", 0.5352, 0.8572, 0.9527], ["N", 0.5141, 0.0947, 0.824], ["Si", 0.803, 0.0117, 0.6585], ["Si", 0.6126, 0.2081, 0.8886], ["N", 0.5012, 0.9888, 0.0344], ["Al", 0.6389, 0.4658, 0.8716], ["N", 0.2638, 0.0564, 0.3015], ["N", 0.2088, 0.9682, 0.5088], ["N", 0.7219, 0.7185, 0.557], ["Si", 0.3058, 0.2303, 0.3512], ["N", 0.1701, 0.8129, 0.3047], ["N", 0.4884, 0.23, 0.9891], ["Si", 0.2107, 0.9466, 0.6524], ["N", 0.3521, 0.3827, 0.3853], ["Si", 0.605, 0.8245, 0.5848], ["N", 0.6493, 0.951, 0.6589]]}, "run_times": ["r²SCAN and HSE06 on the channel's crystal in our DFT code (8 atoms): 91 s on 16 vCPUs (AMD EPYC).", "melt, quench and vibrations of the glass with PET-MAD, 6 runs (131 atoms): 1,105 to 1,220 s each on 4 vCPUs (Intel Xeon).", "r²SCAN relaxation of the glass in our DFT code, 6 runs (131 atoms): 86 to 969 s each on 16 vCPUs (AMD EPYC, Intel Xeon).", "levels of the glass in our DFT code, once with HSE06 and twice with dielectric-dependent PBE0, 6 runs (131 atoms): 149 to 343 s each on 16 vCPUs (AMD EPYC, Intel Xeon).", "melt and quench of the insulator on the channel with PET-MAD, 10 runs (280 atoms): 1,093 to 2,059 s each on 16 vCPUs (AMD EPYC).", "r²SCAN relaxation of the stack in our DFT code, 10 runs (280 atoms): 195 to 522 s each on 16 vCPUs (AMD EPYC, Intel Xeon)."]}